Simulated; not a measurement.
{"formula": "LaAgOTe", "space_group": "P4/nmm", "property": "band gap", "method": {"name": "HSE06, without phonons or spin–orbit coupling, but for the values that name the coupling", "program": "dft", "known_error": "In our tests on 80 compounds of Cu or Ag, HSE06 missed the measured gap by 0.35 eV on average, and was usually too narrow."}, "notes": ["The change that spin–orbit coupling makes to the gap is from HSE06 made self-consistent with it."], "values": {"band_gap_eV": 2.4, "gap_type": "direct", "valence_top_at": "Γ", "conduction_bottom_at": "Γ", "least_direct_gap_eV": 2.4, "band_gap_with_spin_orbit_eV": 2.14, "least_direct_gap_with_spin_orbit_eV": 2.14}, "structure": {"origin_choice": 2, "cell": {"a": 4.236, "c": 9.983}, "sites": [["Ag", "2a", 0.75, 0.25, 0], ["La", "2c", 0.25, 0.25, 0.3838], ["O", "2b", 0.75, 0.25, 0.5], ["Te", "2c", 0.25, 0.25, 0.802]], "relaxed_in": "r²SCAN", "starting_structure": "a calculated one, made by putting other elements into a structure from the Materials Project or the Crystallography Open Database and relaxing it with the learned potential PET-OMat"}, "ground_state": {"method": "r²SCAN", "program": "dft", "energy_above_hull_meV_per_atom": 0, "band_gap_eV": 2.02, "band_gap_with_spin_orbit_eV": 1.79, "magnetic_order": "none"}, "run_times": {"this_property": ["HSE06 single point with band energies, 2 runs (8 atoms): 8 s (18 k-points, bands at 1 k-point) and 17 s (64 k-points, bands at 2 k-points) on 16 vCPUs (AMD EPYC).", "HSE06+SOC single point with band energies (8 atoms, 18 k-points, bands at 1 k-point): 42 s on 16 vCPUs (AMD EPYC).", "Together these used 18 vCPU-minutes."]}}